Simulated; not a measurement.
{"formula": "NiPdPt2", "space_group": "P4/mmm", "property": "orbital make-up of the electronic states", "method": {"name": "r²SCAN, with Löwdin's projections of the states", "program": "our DFT code", "known_error": "In our tests on 61 crystals, our DFT code and VASP agreed within 0.05 eV on a centre and 1 point on a share nine times in ten, but another choice of orbitals often changes a share by 10 to 60% of itself, and typically moves a centre by 0.1 eV, or by 0.3 for an early metal's d and 0.7 for a metal's p."}, "notes": ["Our DFT code projects the states on free atoms' orbitals, made orthogonal by Löwdin's method, and our own script averages over energy, so counts and shares are approximate.", "A shell's centre is the mean energy of the middle 80% of its filled states, over all its element's atoms, and its marks are the means around their 10% and 90% points. Its count includes its share of the bonds, so a formally empty shell has one too.", "Energies are from the Fermi level, and states are counted down to −12 eV. A shell may have gaps between its marks, so its centre is a mean and needn't be a level. Weight in a distant band can pull a mark far out, and the centre too.", "Densities of states are of both spins, and are converged to about 5%, except beside narrow peaks and in dips. Those at the Fermi level are averaged over about 0.1 eV, so beside a steep edge they take in its tail.", "The rest of the states lies in shells that aren't named, such as most elements' outer s, or in no orbital, as between the atoms. Most metals' empty p shells aren't projected on, so their neighbours' counts and shares take in part of that weight.", "These states are calculated without spin–orbit coupling, which would split Pt 5d.", "The remaining notes are on the crystal's structure and ground state.", "r²SCAN can give a metal moments that are too large, or that the real one lacks, and can choose the wrong order."], "values": {"filled_shells": {"Ni 3d": {"electrons_per_atom": 8.7, "centre_eV": -2.34, "lower_mark_eV": -4.7, "upper_mark_eV": -0.7}, "Pd 4d": {"electrons_per_atom": 9.3, "centre_eV": -2.7, "lower_mark_eV": -5.2, "upper_mark_eV": -0.6}, "Pt 5d": {"electrons_per_atom": 9.0, "centre_eV": -3.4, "lower_mark_eV": -5.7, "upper_mark_eV": -0.8}}, "states_at_the_fermi_level_per_eV_per_atom": 0.7, "mean_states_per_eV_per_atom_in_ranges_from_the_fermi_level": {"−1.5 to 0 eV": 1.56, "−0.3 to 0 eV": 0.83, "0 to 0.3 eV": 0.76, "0 to 1.5 eV": 0.58}, "shares_at_the_fermi_level_percent": {"Pt 5d": 40, "Ni 3d": 26, "Pd 4d": 21, "the rest": 12}, "states_at_the_fermi_level_per_eV_per_atom_of_its_element": {"Ni 3d": 0.74, "Pd 4d": 0.59, "Pt 5d": 0.57}}, "structure": {"cell": {"a": 2.739, "c": 7.534}, "sites": [["Ni", "1a", 0, 0, 0], ["Pd", "1b", 0, 0, 0.5], ["Pt", "2h", 0.5, 0.5, 0.2294]], "relaxed_in": "r²SCAN", "starting_structure": "a calculated one from the Alexandria database"}, "ground_state": {"method": "r²SCAN", "program": "our DFT code", "energy_above_hull_meV_per_atom": 0, "magnetic_order": "ferromagnetic"}, "notes_on_the_results": {"notes": ["Within 1.5 eV of the Fermi level the density of states, per eV and atom and averaged over about 0.1 eV, is highest (1.96) at −1.25 eV. Within 1.5 eV of the Fermi level it is lowest (0.25) at the upper end of that range."]}, "run_times": {"this_property": ["Our DFT code, r²SCAN single point with density of states (4 atoms, 845 k-points, 5,184-point k-mesh for the density of states, spin-polarised): 46 s on 4 vCPUs (AMD EPYC)."]}}